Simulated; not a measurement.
{"formula": "Tl3UBr2Cl6", "space_group": "C2/m", "property": "refractive index and optical absorption", "method": {"name": "r²SCAN+rVV10 by independent particles, moved to HSE06's gap, without excitons, local fields, phonons or spin–orbit coupling", "program": "dft", "known_error": "We have no test on magnets, and in our tests on 54 other crystals with direct gaps over 1.2 eV, it missed the refractive index measured below the gap by 3% on average."}, "notes": ["In a magnet one shift for all transitions is crude, and those within an ion's own shell, which colour many such crystals, are missing. With Tl and uranium, spin–orbit coupling could lower the edge by anything from almost nothing to about 1.2 eV, and no value from this spectrum is corrected for that. If p, d or f levels of Tl and uranium form a band edge, spin–orbit coupling mixes them, which can brighten a weak or forbidden transition, though not one that parity forbids. r²SCAN+rVV10 misplaces the f levels of uranium, so the transitions from or to them are unreliable.", "Spin–orbit coupling, which is left out, splits a partly filled f shell, and may change the gap and this spectrum markedly.", "The onsets share the error of HSE06's gap. We have no test on such magnets, and in our tests on four magnetic dioxides of actinides HSE06 missed the measured gap by 0.3 eV on average.", "Coordinates of k are in the reciprocal axes of the conventional cell.", "The remaining notes are on the crystal's structure and ground state.", "A partly filled 5f shell has several states in r²SCAN, and a calculation can end in one that is up to 0.1 eV per atom above the lowest, with another gap and another ranking of the magnetic orders.", "The ground state's moments on uranium are the spins alone, without the orbital moments that spin–orbit coupling brings. The real moments on uranium, and their order, may be quite different, or they may vanish.", "r²SCAN puts the filled 5f levels of uranium too high and the empty ones too low, so the real gap may be much wider than r²SCAN's, as it was by 1.5 to 2 eV in our tests of three dioxides.", "With spin–orbit coupling a gap in r²SCAN+rVV10 is usually too narrow, so it needn't be nearer the real one than the gap without.", "r²SCAN+rVV10 can choose the wrong magnetic order, or give one to a crystal that really has none."], "caution": "The crystal's structure or ground state is in some doubt; see the notes after the results.", "values": {"refractive_index_at_long_wavelengths": 2.09, "electronic_permittivity": 4.35, "refractive_index_at_589_nm": 1.88, "refractive_index_at_589_nm_by_polarisation": {"along b": 1.71, "nearly perpendicular to the ab plane": 1.8, "at 10° from a": 2.1}, "birefringence_at_long_wavelengths": 0.12, "birefringence_at_589_nm": 0.397, "abbe_number": null, "onset_of_direct_absorption_at_1_per_μm_eV": 1.57, "onset_above_band_gap_eV": 0.15, "onset_of_direct_absorption_at_10_per_μm_eV": 1.84, "direct_absorption_at_589_nm_per_μm": 10, "efficiency_of_an_ideal_solar_cell_0.5_μm_thick_by_direct_absorption_percent": 26.9}, "structure": {"cell": {"a": 16.297, "b": 8.798, "c": 5.652, "beta": 90.72}, "sites": [["Tl", "2a", 0, 0, 0], ["Tl", "4f", 0.25, 0.25, 0.5], ["U", "2d", 0, 0.5, 0.5], ["Br", "4i", 0.1907, 0, 0.1189], ["Cl", "4i", 0.3743, 0, 0.7552], ["Cl", "8j", 0.0702, 0.2934, 0.7413]], "relaxed_in": "r²SCAN+rVV10", "starting_structure": "a calculated one from the Alexandria database"}, "ground_state": {"method": "r²SCAN+rVV10", "program": "dft", "energy_above_hull_meV_per_atom": 70, "magnetic_order": "ferromagnetic", "kind_of_order_is_decided_in_this_method": false}, "notes_on_the_results": {"notes": ["Every transition is moved up by 0.70 eV, which makes the least direct gap 1.52 eV, as in HSE06. The band gap in HSE06 is 1.43 eV, and without phonons nothing is absorbed between the two.", "The transition across r²SCAN+rVV10's least direct gap, at a point near k = (1, 0.27, −0.5), is weak: its Kane energy 2|p|²/m is 0.02 eV, as a mean over polarisations. No transition at that point up to 3.0 eV higher has a mean Kane energy of 1 eV.", "The polarisations' onsets lie close together: their spread, from where one reaches 1 per μm to where all do, is 0.07 eV.", "Up to 9 eV, the mean ε₂, smoothed by 0.1 eV, has 5 peaks, of which the lowest in energy and the most prominent are 2.5 at 1.9 eV, 0.95 at 2.8 eV, 4.4 at 6.0 eV and 5.8 at 7.0 eV.", "Light of 589 nm lies above the direct gap, so the index there is the real part of a complex one, which we haven't tested and which can change fast with the wavelength. The mean index doesn't rise from 656 nm to 486, where it is 2.25 and 2.11, so it has no Abbe number.", "Sunlight (AM1.5G) offers 31.8 mA/cm² above the band gap of 1.43 eV, of which a film 500 nm thick on a mirror, with no reflection at its front, absorbs 25.9 by direct transitions. With only the radiative loss of a perfect absorber with that gap, a film's efficiency would be 26.9%.", "The remaining notes are on the crystal's structure and ground state.", "The crystal's relaxation moved far from the starting structure.", "The crystal's strongest bonds, judged by their lengths, formed layers before its relaxation, and now form a three-dimensional network.", "The magnetic order is undecided, since the lowest states are too close to rank with confidence."]}, "run_times": {"this_property": ["HSE06 single point with band energies (12 atoms, 32 k-points, bands at 3 k-points, spin-polarised): 6.8 min on 16 vCPUs (Intel Xeon).", "HSE06 single point with band energies (12 atoms, 32 k-points, bands at 3 k-points, spin-polarised): 3.7 min on 32 vCPUs (Intel Xeon).", "PBEsol+U single point, 2 runs (12 atoms, 9 k-points, spin-polarised): 16 to 17 s each on 4 vCPUs (Intel Xeon).", "PBEsol+U search for the lowest filling of the orbitals (12 atoms, 9 k-points, spin-polarised, light settings): 2.7 min on 4 vCPUs (Intel Xeon).", "r²SCAN+rVV10 single point with independent-particle optics, 2 runs (12 atoms, 144 k-points, spin-polarised): 49 s (1 k-point for the optics, 33 empty bands) and 10 min (82 empty bands, k·p interpolation between the k-points) on 16 vCPUs.", "Together these used 7.0 vCPU-hours."]}}